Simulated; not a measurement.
{"material": "5 layers of BN, stacked as Ab Bc Ca Bc Cb", "series": ["5 layers of BN: the stacking changes"], "method": "Plane-wave PAW DFT in VASP, with static nuclei and a dipole correction, for a free-standing stack. It's relaxed in r²SCAN+rVV10 at 550 eV and 15×15 k-points, and again in each of rev-vdW-DF2, optB86b-vdW and LDA, on that method's own lattice. The lattice is the lone layer's. HSE06-D3(BJ) gives single points on the r²SCAN+rVV10 structures, at 450 eV and 12×12 k-points. Levels are generalised Kohn–Sham ones, on the mesh and the lines of symmetry, or for HSE06 on its mesh and at the main method's edges and valleys. Spin–orbit coupling is left out unless it's named, and starts with spin were tried in r²SCAN+rVV10. Each layer's type of structure is assumed, and it may never have been made in that form. The stacking is chosen, and keeps its threefold symmetry. It needn't be the lowest. The FFT grids are set by hand, so that compared runs share them, and VASP warns wherever one is under its accurate size.", "definitions": "A stacking's letters are its planes' sites from the bottom, with capitals for the anions and a space between layers. Two layers are parallel if the sites run the same way from the first plane of each to its second. The binding energy is against the layers alone on the same lattice, per area of one interface, and a spacing is between the facing planes of atoms. The potential's step is the electrostatic potential in the vacuum above less that below, and so is positive where the dipole points up. An electron's vacuum level is that much higher below than above. The polarisation is the dipole per area, which is ε₀ times the step. The moved electrons are those that cross the middle of a gap as the layers are put together.", "known_errors": ["Against measurements, r²SCAN+rVV10's mean absolute error, as a share of their mean, is 16% for the steps of BN's and four dichalcogenides' parallel stacks of 2 to 6 layers (chiefly Wang et al., arXiv:2108.07659, and Cao et al., arXiv:2407.20303; 14 values, mostly too low; 18% in changes between like cases, with 13 of 16 the right way; mark met); 0.3% for hexagonal layers' lattice constants, against their bulk crystals' (11 values, mostly too high; 2.2% in changes between like cases, with 53 of 53 the right way; mark met); 1.6% for the distances between layers' middles, against their bulk crystals' (13 values, mostly too high; 3.4% in changes between like cases, with 67 of 67 the right way; mark met). The marks are our own, and were set beforehand.", "r²SCAN+rVV10's steps are 10% off measured ones in bilayers and 20% in thicker stacks, for BN and dichalcogenides. It puts MoS₂'s above those of WS₂, MoSe₂ and WSe₂, where the one study of all four puts it lowest.", "The LDA has no long-range dispersion. Its binding energies in an early sample of bilayers differ from r²SCAN+rVV10's by 34% (144 cases, mostly below, and 50% at worst).", "Band edges and gaps weren't checked against measurements. These methods' gaps, HSE06's included, are usually under a free layer's quasiparticle gap."], "layers": [{"layer": "BN", "structure": "a flat honeycomb", "r²SCAN+rVV10": {"own_lattice_constant_A": 2.498, "strain_percent": 0.0, "size_of_its_own_step_V": 0.0}}], "each_layer_against_the_one_below": ["parallel", "parallel", "parallel", "antiparallel"], "lattice_constant_A": {"r²SCAN+rVV10": 2.498, "rev-vdW-DF2": 2.509, "optB86b-vdW": 2.51, "LDA": 2.489}, "binding_energy_meV_per_A2": {"r²SCAN+rVV10": 21.49, "LDA": 10.22}, "spacings_from_the_bottom_A": {"r²SCAN+rVV10": [3.277, 3.263, 3.261, 3.285], "rev-vdW-DF2": [3.272, 3.261, 3.258, 3.285], "optB86b-vdW": [3.258, 3.249, 3.247, 3.271], "LDA": [3.228, 3.232, 3.228, 3.248]}, "potential's_step_mV": {"r²SCAN+rVV10": 119.4, "rev-vdW-DF2": 137.0, "optB86b-vdW": 141.9, "LDA": 147.7, "HSE06-D3(BJ)": 112.8}, "methods_agree_on_its_sign": "yes", "polarisation_pC_per_m": {"r²SCAN+rVV10": 1.057, "rev-vdW-DF2": 1.213, "optB86b-vdW": 1.256, "LDA": 1.308, "HSE06-D3(BJ)": 0.999}, "rise_of_the_mean_potential_at_the_atoms_from_each_layer_to_the_next_mV": {"r²SCAN+rVV10": [143.2, 121.8, -118.9, -26.9], "rev-vdW-DF2": [163.1, 137.0, -133.9, -30.8], "rev-vdW-DF2 with spin–orbit coupling": [163.1, 137.1, -133.9, -30.8], "optB86b-vdW": [163.2, 141.0, -137.6, -26.0], "LDA": [163.4, 141.9, -139.5, -19.6], "HSE06": [133.5, 114.9, -112.7, -22.9]}, "electrons_moved_up_across_each_gap_1e12_per_cm2": {"r²SCAN+rVV10": [-3.27, -3.24, 3.25, 0.14]}, "gap_eV": {"r²SCAN+rVV10": 4.762, "rev-vdW-DF2": 4.125, "rev-vdW-DF2 with spin–orbit coupling": 4.125, "optB86b-vdW": 4.136, "LDA": 4.002, "HSE06": 5.508}, "valence_and_conduction_edges_against_the_vacuum_above_eV": {"r²SCAN+rVV10": [-5.974, -1.212], "rev-vdW-DF2": [-5.901, -1.776], "rev-vdW-DF2 with spin–orbit coupling": [-5.901, -1.776], "optB86b-vdW": [-5.866, -1.73], "LDA": [-5.989, -1.987], "HSE06": [-6.511, -1.002]}, "their_places": {"r²SCAN+rVV10": ["K, with 100%, 0%, 0%, 0% and 0% on the layers from the bottom", "M, with 6%, 20%, 50%, 19% and 5% on the layers from the bottom"], "rev-vdW-DF2 with spin–orbit coupling": ["K, with 100%, 0%, 0%, 0% and 0% on the layers from the bottom", "M, with 5%, 18%, 50%, 21% and 6% on the layers from the bottom"], "HSE06": ["K, with 100%, 0%, 0%, 0% and 0% on the layers from the bottom", "M, with 7%, 19%, 47%, 21% and 6% on the layers from the bottom"]}, "r²SCAN+rVV10_structure": {"cell_A": [[2.1632, -1.2489, 0.0], [2.1632, 1.2489, 0.0], [0.0, 0.0, 27.0]], "fractional_positions": {"N": "0.0000 0.0000 0.2577; 0.3333 0.3333 0.3791; 0.6667 0.6667 0.5000; 0.3333 0.3333 0.6208; 0.6667 0.6667 0.7425", "B": "0.3333 0.3333 0.2578; 0.6667 0.6667 0.3791; 0.0000 0.0000 0.5000; 0.6667 0.6667 0.6208; 0.3333 0.3333 0.7424"}}, "run_times": ["r²SCAN+rVV10 relaxation in VASP, 3 runs (2 atoms): 38 to 86 s each on 8 vCPUs (AMD EPYC).", "r²SCAN+rVV10 relaxation in VASP (10 atoms): 558 s on 16 vCPUs (AMD EPYC).", "r²SCAN+rVV10 single point and bands in VASP (10 atoms): 175 s on 32 vCPUs (Intel Xeon).", "rev-vdW-DF2 relaxation in VASP, 3 runs (2 to 10 atoms): 40 to 264 s each on 8 vCPUs (AMD EPYC).", "rev-vdW-DF2 single point and bands in VASP (10 atoms): 109 s on 16 vCPUs (AMD EPYC).", "rev-vdW-DF2 single point and bands with spin–orbit coupling in VASP (10 atoms): 358 s on 32 vCPUs (AMD EPYC).", "optB86b-vdW relaxation in VASP, 3 runs (2 to 10 atoms): 53 to 529 s each on 8 vCPUs (AMD EPYC).", "optB86b-vdW single point and bands in VASP (10 atoms): 83 s on 16 vCPUs (AMD EPYC).", "LDA relaxation in VASP, 3 runs (2 to 10 atoms): 17 to 209 s each on 8 vCPUs (AMD EPYC).", "LDA single point and bands in VASP (10 atoms): 77 s on 16 vCPUs (AMD EPYC).", "r²SCAN+rVV10 single points with spin in VASP (10 atoms): 455 s on 16 vCPUs (Intel Xeon).", "r²SCAN+rVV10 single points of the layers, together and alone, in VASP (10 atoms): 345 s on 16 vCPUs (Intel Xeon).", "HSE06-D3(BJ) single point in VASP (10 atoms): 484 s on 32 vCPUs (AMD EPYC)."]}